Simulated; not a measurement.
{"formula": "C13H10INO4", "space_group": "P-1", "property": "relaxed structure and formation energy", "method": {"name": "r²SCAN+rVV10", "program": "dft", "known_error": "On molecular and organic crystals with hydrogen in our tests, none with a Hubbard U, it put 14 formation energies 0.1 eV per atom below their measured enthalpies, and made volumes 5% too small, on average. Its competing phases and elements may have used any of our builds. Put on one zero, their energies agreed within 0.13 meV per atom in nine of ten, but about one magnetic run in fifty ended in another state."}, "notes": ["The values with spin–orbit coupling rest on a further run, with no atom moved. All the others leave it out.", "The hull is built from a list of measured and predicted phases of these elements, in the same method. Most of those were relaxed by a learned potential and then loosely by DFT, which in a few left the potential's cell as it was.", "The formation energy leaves out zero-point energy, which matters with so much hydrogen.", "The cohesive energy is relative to free atoms, and not to free molecules.", "An organic compound can lie far above the hull and still keep, since its bonds change only over high barriers.", "The groups are judged by their atoms' distances, and leave out bonds to metals.", "A label such as C1 counts that element's sites, in the structure's order.", "The formation energy is relative to graphite, H₂ molecules, O₂ molecules, N₂ molecules and solid I₂.", "Our list of phases has no other structure of this formula, so none was compared.", "In a crystal of molecules, the gap in r²SCAN+rVV10 was typically 35 to 45% narrower than by G₀W₀ in our tests."], "structure": {"cell": {"a": 7.525, "b": 7.755, "c": 11.039, "alpha": 85.59, "beta": 81.68, "gamma": 73.69}, "sites": [["C", "2i", 0.0207, 0.4498, 0.2748], ["C", "2i", 0.0617, 0.9322, 0.2438], ["C", "2i", 0.0569, 0.7684, 0.0664], ["C", "2i", 0.1177, 0.5967, 0.8706], ["C", "2i", 0.1286, 0.9911, 0.7527], ["C", "2i", 0.1367, 0.1534, 0.9282], ["C", "2i", 0.1526, 0.4626, 0.3578], ["C", "2i", 0.1539, 0.812, 0.1541], ["C", "2i", 0.1654, 0.6492, 0.9727], ["C", "2i", 0.2283, 0.0335, 0.8378], ["C", "2i", 0.2595, 0.913, 0.5494], ["C", "2i", 0.2604, 0.484, 0.7832], ["C", "2i", 0.3911, 0.7599, 0.4815], ["H", "2i", 0.1034, 0.5926, 0.4005], ["H", "2i", 0.1344, 0.9714, 0.3103], ["H", "2i", 0.1605, 0.3565, 0.4298], ["H", "2i", 0.2123, 0.186, 0.9953], ["H", "2i", 0.2913, 0.447, 0.3074], ["H", "2i", 0.3031, 0.752, 0.1501], ["H", "2i", 0.3126, 0.5955, 0.9827], ["H", "2i", 0.3676, 0.6323, 0.5176], ["H", "2i", 0.3835, 0.7768, 0.3837], ["H", "2i", 0.4675, 0.2415, 0.5041], ["O", "2i", 0.1627, 0.4589, 0.6906], ["O", "2i", 0.1973, 0.064, 0.5102], ["O", "2i", 0.221, 0.8607, 0.6696], ["O", "2i", 0.4264, 0.421, 0.7793], ["N", "2i", 0.0542, 0.3661, 0.1738], ["I", "2i", 0.4864, 0.0971, 0.1707]], "relaxed_in": "r²SCAN+rVV10", "before_relaxation": {"source": "a measured one from the Crystallography Open Database", "space_group": "P-1", "cell": {"a": 7.645, "b": 7.957, "c": 11.213, "alpha": 85.28, "beta": 81.16, "gamma": 72.5}, "sites": [["C", "2i", 0.0147, 0.4416, 0.2689], ["C", "2i", 0.0591, 0.9295, 0.2406], ["C", "2i", 0.0602, 0.7673, 0.0665], ["C", "2i", 0.1247, 0.5996, 0.8733], ["C", "2i", 0.1287, 0.9959, 0.7554], ["C", "2i", 0.1316, 0.1562, 0.9278], ["C", "2i", 0.1456, 0.4504, 0.3503], ["C", "2i", 0.1537, 0.8111, 0.1517], ["C", "2i", 0.1717, 0.6496, 0.9722], ["C", "2i", 0.2252, 0.038, 0.8385], ["C", "2i", 0.2634, 0.9162, 0.5553], ["C", "2i", 0.2665, 0.4894, 0.7837], ["C", "2i", 0.3861, 0.7622, 0.4862], ["H", "2i", 0.1045, 0.5661, 0.3866], ["H", "2i", 0.1236, 0.9586, 0.2981], ["H", "2i", 0.1503, 0.358, 0.4142], ["H", "2i", 0.1972, 0.185, 0.9847], ["H", "2i", 0.2691, 0.4329, 0.3042], ["H", "2i", 0.2836, 0.7591, 0.1486], ["H", "2i", 0.2983, 0.6003, 0.9825], ["H", "2i", 0.3482, 0.6567, 0.514], ["H", "2i", 0.376, 0.7854, 0.3999], ["H", "2i", 0.4854, 0.2568, 0.5008], ["O", "2i", 0.1689, 0.4677, 0.694], ["O", "2i", 0.2055, 0.0643, 0.5183], ["O", "2i", 0.2239, 0.8657, 0.6733], ["O", "2i", 0.4305, 0.427, 0.7781], ["N", "2i", 0.0478, 0.3622, 0.1688], ["I", "2i", 0.4909, 0.0875, 0.1687]]}}, "values": {"formation_energy_eV_per_atom": -0.235, "energy_above_hull_meV_per_atom": 271, "cohesive_energy_eV_per_atom": 5.11, "band_gap_eV": 2.37, "gap_is_direct": true, "least_direct_gap_eV": 2.37, "density_g_per_cm3": 2.02, "volume_Å3_per_atom": 10.54, "magnetic_order": "none", "formation_energy_with_spin_orbit_eV_per_atom": -0.235, "band_gap_with_spin_orbit_eV": 2.36, "least_direct_gap_with_spin_orbit_eV": 2.36, "covalent_groups_of_non_metals_per_formula_unit": {"C13H10INO4": 1}, "dimensions_of_bonding": 0, "is_polar": false, "nearest_neighbours_Å": {"C–H": 1.08, "C–O": 1.2, "C–N": 1.29, "C–C": 1.35, "C–I": 2.09}, "neighbours": {"C1": "1 N at 1.29 Å, 1 O at 1.38 Å and 1 C at 1.47 Å", "C2, C6, C8 and C9": "1 H at 1.08 to 1.09 Å and 2 C at 1.35 to 1.44 Å (C–C–C 119 to 131°)", "C3": "3 C (2 at 1.41 and 1 at 1.44 Å)", "C4": "2 C at 1.35 and 1.47 Å and 1 N at 1.40 Å", "C5": "1 O at 1.38 Å and 2 C at 1.38 and 1.39 Å", "C7 and C13": "3 H at 1.09 to 1.10 Å and 1 C at 1.47 to 1.49 Å", "C10": "2 C at 1.39 Å (120° apart) and 1 I at 2.09 Å", "C11 and C12": "2 O (1 at 1.20 and 1 at 1.37 to 1.40 Å) and 1 C at 1.47 to 1.49 Å", "H1, H2, H3, H4, H5, H6, H7, H8, H9 and H10": "1 C at 1.08 to 1.10 Å", "O1 and O3": "2 C at 1.37 to 1.40 Å (106 to 119° apart)", "O2 and O4": "1 C at 1.20 Å", "N": "2 C at 1.29 and 1.40 Å (105° apart)", "I": "1 C at 2.09 Å"}, "lowest_mixture_of_other_formulas": [{"formula": "C", "share_of_atoms": 0.431}, {"formula": "H2O", "space_group": "R-3", "share_of_atoms": 0.31, "formation_energy_eV_per_atom": -1.067, "structure_is_from": "the Materials Project"}, {"formula": "NH4I", "space_group": "P4/nmm", "share_of_atoms": 0.207, "formation_energy_eV_per_atom": -0.499, "structure_is_from": "the Materials Project"}, {"formula": "CO2", "space_group": "Pa-3", "share_of_atoms": 0.052, "formation_energy_eV_per_atom": -1.384, "structure_is_from": "the Materials Project"}], "energy_above_that_mixture_meV_per_atom": 271}, "measured": ["Measured at 150 K: a = 7.645 Å, b = 7.957 Å, c = 11.213 Å, α = 85.28°, β = 81.16° and γ = 72.50° (Christensen et al., RSC Advances, 2012; COD 7238709). The relaxed volume is 4.8% smaller. In the measured cell, the relaxed fractional coordinates put every atom but H within 0.16 Å of its measured place, and every H within 0.27 Å. A measured place of H is often rough, above all where it was found with X-rays, which hardly see H and put it too near the atom that it is bonded to."], "notes_on_the_results": {"notes": ["DFT reaches this structure both by itself and after a learned potential has taken the relaxation's first steps. No distortion of lower symmetry was looked for, except any that an order of spins or orbitals brings, so the crystal may be unstable against one.", "The strongest bonds, judged by their lengths, form separate C₁₃H₁₀O₄NI groups, and the shortest contact between those is H–H at 2.26 Å. Between atoms other than H it is C–O at 3.04 Å.", "No moments survive from a start with parallel spins.", "The band gap is direct, at the zone-boundary point k = (0.5, 0, 0). Here k is in the reciprocal axes of the conventional cell."]}, "run_times": {"relaxation_and_ground_state": ["The learned potential PET-MAD, first guess at the structure, which DFT may not use (58 atoms): 32 s on 4 vCPUs (Intel Xeon).", "r²SCAN+rVV10 single point, 3 runs (58 atoms): from 5 s (12 k-points) to 29 s (18 k-points, spin-polarised) on 16 vCPUs, summing to 44 s.", "r²SCAN+rVV10 relaxation, 4 runs (58 atoms): from 15 s (18 k-points, 2 steps) to 52 s (18 k-points, 14 steps) on 16 vCPUs, summing to 2.4 min.", "r²SCAN+rVV10 single point with band energies, 2 runs (58 atoms, 18 k-points): 21 s (bands at 64 k-points) and 28 s (bands at 88 k-points) on 16 vCPUs (AMD EPYC).", "r²SCAN+rVV10+SOC single point with band energies (58 atoms, 12 k-points, bands at 12 k-points): 33 s on 16 vCPUs (Intel Xeon).", "Together these used 74 vCPU-minutes."]}}